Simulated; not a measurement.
{"formula": "LaIn3Bi2", "space_group": "C2/c", "property": "plasma frequency and Fermi velocity", "method": {"name": "r²SCAN+rVV10", "program": "The DFT code and BoltzTraP2 26.3.1", "known_error": "In our tests on 28 metals, its plasma frequencies missed the measured ones by 13% in the median and were mostly too high, most of all in the magnets Fe and FeSn, at 1.7 and 2.6 times the measured."}, "notes": ["BoltzTraP2 interpolated the bands from 3614 irreducible k-points. The sums over the Fermi surface are at 300 K, without spin–orbit coupling. The plasma frequency is Drude's, unscreened. All electrons are taken to have one mean free path λ, which isn't calculated. Correlations that make electrons heavier are left out."], "caution": "The crystal's structure or ground state is in some doubt; see the notes after the results.", "values": {"plasma_frequency_eV": 3.44, "rms_fermi_velocity_1e5_m_per_s": 5.13, "resistivity_times_mean_free_path_1e-16_ohm_m2": 23.7, "lowest_plasma_frequency_eV": 3.21, "highest_plasma_frequency_eV": 3.77, "resistivity_times_mean_free_path_along_best_axis_1e-16_ohm_m2": 20.3, "resistivity_times_mean_free_path_along_worst_axis_1e-16_ohm_m2": 26.5}, "structure": {"cell": {"a": 6.713, "b": 11.604, "c": 8.927, "beta": 91.77}, "sites": [["La", "4e", 0, 0.1069, 0.25], ["In", "4e", 0, 0.6047, 0.25], ["In", "8f", 0.2454, 0.3682, 0.0692], ["Bi", "8f", 0.2273, 0.3733, 0.4081]], "relaxed_in": "r²SCAN+rVV10", "starting_structure": "a calculated one from the Alexandria database"}, "ground_state": {"method": "r²SCAN+rVV10", "program": "dft", "energy_above_hull_meV_per_atom": 78, "magnetic_order": "none"}, "notes_on_the_results": {"notes": ["The plasma frequency is 3.77 eV at 10° from c, 3.31 along b and 3.21 at 10° from the normal to the bc plane, with a root mean square of 3.44. On their own k-mesh, these sums have 0.50 states per eV and atom at the Fermi level.", "The resistivity times λ is 20.3 × 10⁻¹⁶ Ω m² at 12° from c, 25.3 along b and 26.5 at 12° from the normal to the bc plane, with a harmonic mean of 23.7.", "The remaining notes are on the crystal's structure and ground state.", "Started from a learned potential's guess instead, DFT relaxes the crystal into another form, with space group C2/c and 28.77 Å³ per atom, which is 14 meV per atom lower, and which the energy above the hull doesn't count."]}, "run_times": {"this_property": ["r²SCAN+rVV10 single point with band energies, 10 runs (12 atoms, 144 k-points): from 19 s (bands at 72 k-points) to 2.2 min (bands at 1,308 k-points) on 16 vCPUs, summing to 10 min.", "BoltzTraP2, band interpolation and Boltzmann transport, 4 runs (12 atoms): from 3 s (6 bands, 72 irreducible k-points) to 10 s (7 bands, 1,308 irreducible k-points) on 4 vCPUs (AMD EPYC), summing to 21 s.", "BoltzTraP2, band interpolation and Boltzmann transport (12 atoms, 7 bands, 3,614 irreducible k-points): 31 s on 32 vCPUs (Intel Xeon).", "Together these used 3.0 vCPU-hours."]}}